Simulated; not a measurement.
{"formula": "BaLaAuSeS2", "space_group": "Cmcm", "property": "Seebeck coefficient against doping and temperature", "of": {"carriers": "electrons"}, "method": {"name": "Boltzmann equation at a constant relaxation time, on r²SCAN's bands with spin–orbit coupling and without rVV10", "program": "The DFT code and BoltzTraP2 26.3.1", "known_error": "In our only tests with gaps over 1 eV in r²SCAN, on three oxides and TiCoSb, whose gaps reach 2.2 eV, it fell short of all 14 measured coefficients, typically by a third. Our checks add no k-points between the lines that a note describes, so a value can occasionally be off by several times what they show, above all where many bands cross near an edge, as in a supercell."}, "notes": ["Each mass is that of one parabolic band with as many electrons and the same conductivity or Seebeck coefficient.", "The values without an axis are for grains of all orientations side by side.", "While one sign of carrier conducts, the coefficient depends on how the relaxation time changes with energy, and not on its length. The second set of values has scattering in proportion to the density of states, which in doped crystals missed measurements by more, nearly always falling short, and sometimes had the wrong sign.", "The highest power factor is sought among the dopings of 10¹⁷ to 10²¹ per cm³ that give the coefficient the carriers' own sign, and leave the Fermi level within 0.5 eV of the gap.", "Doping only moves the Fermi level in the static crystal's bands, which is crude at 10²¹ per cm³. Phonon drag and polarons are left out, and whether the crystal can be so doped or so heated isn't calculated.", "The remaining notes are on the crystal's structure and ground state.", "The gap in r²SCAN+rVV10 is typically 20 to 30% too narrow, by our tests."], "values": {"net_doping_per_cm3": [1e+18, 1e+19, 1e+20, 1e+21], "seebeck_coefficient_microvolt_per_K": {"300 K": [-549, -352, -168, -46], "600 K": [-640, -442, -248, -82], "900 K": [-688, -489, -293, -111]}, "seebeck_coefficient_with_scattering_by_density_of_states_microvolt_per_K": {"300 K": [-508, -312, -132, -26], "600 K": [-594, -397, -205, -54], "900 K": [-642, -444, -250, -76]}, "seebeck_coefficient_by_axis_microvolt_per_K": {"a": {"300 K": [-553, -356, -170, -47], "600 K": [-643, -445, -251, -88], "900 K": [-693, -495, -299, -120]}, "b": {"300 K": [-548, -352, -176, -51], "600 K": [-647, -449, -256, -79], "900 K": [-688, -490, -292, -97]}, "c": {"300 K": [-540, -343, -157, -35], "600 K": [-625, -427, -234, -67], "900 K": [-669, -471, -275, -92]}}, "conductivity_over_relaxation_time_1e18_per_ohm_m_s": {"300 K": [0.027, 0.27, 2.6, 26], "600 K": [0.026, 0.26, 2.6, 25], "900 K": [0.025, 0.25, 2.5, 23]}, "conductivity_over_relaxation_time_by_axis_1e18_per_ohm_m_s": {"a": {"300 K": [0.047, 0.47, 4.7, 48], "600 K": [0.048, 0.48, 4.8, 47], "900 K": [0.047, 0.47, 4.7, 45]}, "b": {"300 K": [0.013, 0.13, 1.3, 15], "600 K": [0.014, 0.14, 1.4, 14], "900 K": [0.014, 0.14, 1.4, 13]}, "c": {"300 K": [0.02, 0.2, 1.9, 15], "600 K": [0.018, 0.18, 1.7, 14], "900 K": [0.016, 0.16, 1.5, 13]}}, "undoped_seebeck_coefficient_microvolt_per_K": {"900 K": -363}, "undoped_seebeck_coefficient_with_scattering_by_density_of_states_microvolt_per_K": {"900 K": -545}, "undoped_seebeck_coefficient_by_axis_microvolt_per_K": {"a": {"900 K": -434}, "b": {"900 K": -770}, "c": {"900 K": null}}, "undoped_conductivity_over_relaxation_time_1e18_per_ohm_m_s": {"900 K": 3.7e-05}, "undoped_conductivity_over_relaxation_time_by_axis_1e18_per_ohm_m_s": {"a": {"900 K": 6.6e-05}, "b": {"900 K": 1.6e-05}, "c": {"900 K": 2.9e-05}}, "undoped_carriers_of_each_sign_per_cm3": {"900 K": 940000000000000.0}, "fermi_level_above_the_conduction_band_bottom_eV": {"300 K": [-0.1, -0.04, 0.03, 0.22], "600 K": [-0.26, -0.14, -0.01, 0.22], "900 K": [-0.43, -0.25, -0.06, 0.2]}, "conductivity_mass_in_electron_masses": {"300 K": [1.1, 1.1, 1.1, 1.1], "600 K": [1.1, 1.1, 1.1, 1.1], "900 K": [1.1, 1.1, 1.1, 1.2]}, "seebeck_mass_in_electron_masses": {"300 K": [1.5, 1.5, 1.6, 1.5], "600 K": [1.6, 1.6, 1.6, 1.4], "900 K": [1.5, 1.5, 1.5, 1.4]}, "highest_power_factor_over_relaxation_time_1e10_W_per_m_K2_s": {"300 K": 7.9, "600 K": 21, "900 K": 32}, "doping_at_that_power_factor_per_cm3": {"300 K": 2e+20, "600 K": 4e+20, "900 K": 5e+20}, "seebeck_coefficient_at_that_power_factor_microvolt_per_K": {"300 K": -114, "600 K": -143, "900 K": -159}, "gap_of_these_bands_eV": 1.97}, "structure": {"cell": {"a": 4.231, "b": 13.939, "c": 10.941}, "sites": [["Ba", "4c", 0, 0.2414, 0.25], ["La", "4a", 0, 0, 0], ["Au", "4c", 0, 0.5334, 0.25], ["Se", "4c", 0, 0.9139, 0.25], ["S", "8f", 0, 0.3636, 0.5637]], "relaxed_in": "r²SCAN+rVV10", "starting_structure": "a calculated one from the Open Quantum Materials Database"}, "ground_state": {"method": "r²SCAN+rVV10", "program": "dft", "energy_above_hull_meV_per_atom": 44, "magnetic_order": "none"}, "notes_on_the_results": {"notes": ["The bands have a gap of 1.97 eV, against a gap of 2.00 eV without spin–orbit coupling. r²SCAN puts empty f bands too low and filled ones too high, so these results would be unreliable if the narrow f bands of La lay near a band edge, which this calculation doesn't tell.", "Within 0.3 eV of their bottom, the conduction bands have minima at a point near k = (0, 0.73, 0) (2 valleys), at Γ (one valley, 0.08 eV higher), at the zone-boundary point k = (0, 1, 0.5) (one valley, 0.11 eV higher) and at a point near k = (0, 0.17, 0) (2 valleys, 0.21 eV higher). Here k is in the reciprocal axes of the conventional cell. Valleys with a barrier of under 15 meV between them count as one. Where two bands cross, the interpolation can make the crossing look like a valley.", "The sums count the calculated bands' states within 1.2 eV of the band edges, with BoltzTraP2's limit on the Fermi function's argument (fd._FD_XMAX) set to 60. For the second set, our script finds the mean squared velocity at each energy in bins of 0.005 meV, on up to eight randomly shifted k-meshes.", "BoltzTraP2 interpolated the bands from 341 k-points that symmetry leaves distinct, and misses further points near the edges by about 1 meV. The crystal's lattice planes lie up to 10.9 Å apart, so each k-point near a band edge was put on a line of 12 across the zone, at right angles to those planes. As a check, the sums were repeated with lines of half as many, and with a Fourier series that is smoother from one line to the next, each time with other random shifts. That changes the given tables of Seebeck coefficients and conductivities by 3% or less, with a coefficient's size taken as at least 86 μV/K and at most 500. Any that it changes by over 5%, or doesn't give, is null, as is an axis's coefficient wherever its conductivity is. So is any mass or power factor that rests on one, or itself changes by over 10%, or whose best doping isn't settled.", "The undoped values hang on the gap, and the coefficient above all on the assumption that electrons and holes have the same relaxation time. At 900 K they hold only for a perfect crystal, since a real one's defects can outnumber so few carriers. At 300 and 600 K so few carriers cross the gap that they aren't given."]}, "run_times": {"this_property": ["r²SCAN single point, 2 runs (12 atoms): 14 s (48 k-points) and 22 s (144 k-points) on 4 vCPUs (AMD EPYC).", "r²SCAN single point with band energies (12 atoms, 48 k-points, bands at 52 k-points): 9 s on 16 vCPUs (AMD EPYC).", "r²SCAN single point with band energies, 2 runs (12 atoms, 48 k-points, bands at 8 k-points): 10 to 19 s each on 4 vCPUs (AMD EPYC).", "r²SCAN+SOC single point with band energies, 3 runs (12 atoms, 48 k-points): from 31 s (bands at 44 k-points) to 54 s (bands at 81 k-points) on 16 vCPUs (Intel Xeon), summing to 2.0 min.", "r²SCAN+SOC single point with band energies (12 atoms, 48 k-points, bands at 216 k-points): 4.2 min on 16 vCPUs (Intel Xeon).", "BoltzTraP2, band interpolation and Boltzmann transport, 3 runs (12 atoms, 13 bands): from 21 s (234 irreducible k-points) to 23 s (341 irreducible k-points) on 4 vCPUs (AMD EPYC), summing to 65 s.", "BoltzTraP2, band interpolation and search for valleys (12 atoms, 13 bands, 131 irreducible k-points): 3 s on 4 vCPUs (AMD EPYC).", "Together these used 1.9 vCPU-hours."]}}